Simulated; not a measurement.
{"formula": "Ti5Si2Bi", "space_group": "I4/mcm", "property": "orbital make-up of the electronic states", "method": {"name": "r²SCAN, with Löwdin's projections of the states", "program": "our DFT code", "known_error": "In our tests on 61 crystals, our DFT code and VASP agreed within 0.05 eV on a centre and 1 point on a share nine times in ten, but another choice of orbitals often changes a share by 10 to 60% of itself, and typically moves a centre by 0.1 eV, or by 0.3 for an early metal's d and 0.7 for a metal's p."}, "notes": ["Our DFT code projects the states on free atoms' orbitals, made orthogonal by Löwdin's method, and our own script averages over energy, so counts and shares are approximate.", "A shell's centre is the mean energy of the middle 80% of its filled states, over all its element's atoms, and its marks are the means around their 10% and 90% points. Its count includes its share of the bonds, so a formally empty shell has one too.", "Energies are from the Fermi level, and states are counted down to −17 eV. A shell may have gaps between its marks, so its centre is a mean and needn't be a level. Weight in a distant band can pull a mark far out, and the centre too.", "Densities of states are of both spins, and are converged to about 5%, except beside narrow peaks and in dips. Those at the Fermi level are averaged over about 0.1 eV, so beside a steep edge they take in its tail.", "The rest of the states lies in shells that aren't named, such as most elements' outer s, or in no orbital, as between the atoms. Most metals' empty p shells aren't projected on, so their neighbours' counts and shares take in part of that weight.", "These states are calculated without spin–orbit coupling, which would split Bi 6p."], "structure": {"cell": {"a": 6.648, "c": 12.238}, "sites": [["Ti", "4c", 0, 0, 0], ["Ti", "16l", 0.1631, 0.6631, 0.1382], ["Si", "8h", 0.3682, 0.8682, 0], ["Bi", "4a", 0, 0, 0.25]], "relaxed_in": "r²SCAN", "starting_structure": "a calculated one from the Alexandria database"}, "values": {"filled_shells": {"Ti 3d": {"electrons_per_atom": 3.0, "centre_eV": -1.33, "lower_mark_eV": -4.4, "upper_mark_eV": -0.2}, "Si 3p": {"electrons_per_atom": 3.1, "centre_eV": -3.15, "lower_mark_eV": -6.0, "upper_mark_eV": -1.6}, "Bi 6s": {"electrons_per_atom": 1.6, "centre_eV": -11.9, "lower_mark_eV": -12.2, "upper_mark_eV": -9.9}, "Bi 6p": {"electrons_per_atom": 3.7, "centre_eV": -3.51, "lower_mark_eV": -5.0, "upper_mark_eV": -2.1}}, "states_at_the_fermi_level_per_eV_per_atom": 0.84, "mean_states_per_eV_per_atom_in_ranges_from_the_fermi_level": {"−1.5 to 0 eV": 0.91, "−0.3 to 0 eV": 1.2, "0 to 0.3 eV": 0.7, "0 to 1.5 eV": 0.62}, "shares_at_the_fermi_level_percent": {"Ti 3d": 89, "Si 3p": 2, "Bi 6p": 1, "the rest": 7}, "states_at_the_fermi_level_per_eV_per_atom_of_its_element": {"Ti 3d": 1.2, "Si 3p": 0.079, "Bi 6s": 0.009, "Bi 6p": 0.052}}, "ground_state": {"method": "r²SCAN", "program": "our DFT code", "energy_above_hull_meV_per_atom": 25, "magnetic_order": "none"}, "notes_on_the_results": {"notes": ["Within 1.5 eV of the Fermi level the density of states, per eV and atom and averaged over about 0.1 eV, is highest (1.89) at −0.45 eV. It stays above half of that from −0.62 to −0.08 eV. Within 1.5 eV of the Fermi level it is lowest (0.072) at the lower end of that range."]}, "run_times": {"this_property": ["Our DFT code, r²SCAN single point with density of states (16 atoms, 6×6×6 k-mesh, 11×11×11 k-mesh for the density of states): 22 s on 16 vCPUs (AMD EPYC)."]}}